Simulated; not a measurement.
{"formula": "Ti11Se4", "space_group": "C2/m", "property": "pair of antisites", "of": {"defect": "Se and Ti on each other's sites", "charge": 0}, "method": {"name": "r²SCAN supercell, relaxed in a fixed cell", "program": "dft", "known_error": "It wasn't checked against measurement; in our tests larger cells changed it by up to 0.52 eV, and may change it by more where the two atoms aren't neighbours or leave their sites."}, "notes": ["An element's sites are numbered in the order in which the structure lists them.", "The remaining notes are on the crystal's structure and ground state.", "r²SCAN can give a metal moments that are too large, or that the real one lacks, and can choose the wrong order."], "structure": {"cell": {"a": 25.611, "b": 3.431, "c": 19.249, "beta": 117.97}, "sites": [["Ti", "2a", 0, 0, 0], ["Ti", "4i", 0.0033, 0, 0.2472], ["Ti", "4i", 0.0242, 0, 0.4335], ["Ti", "4i", 0.0839, 0, 0.935], ["Ti", "4i", 0.117, 0, 0.1963], ["Ti", "4i", 0.1173, 0, 0.7102], ["Ti", "4i", 0.1449, 0, 0.3958], ["Ti", "4i", 0.1606, 0, 0.5822], ["Ti", "4i", 0.1996, 0, 0.0991], ["Ti", "4i", 0.2117, 0, 0.93], ["Ti", "4i", 0.271, 0, 0.4652], ["Ti", "4i", 0.2779, 0, 0.2934], ["Ti", "4i", 0.2896, 0, 0.6554], ["Ti", "4i", 0.4026, 0, 0.1668], ["Ti", "4i", 0.4029, 0, 0.9374], ["Ti", "4i", 0.4319, 0, 0.4284], ["Ti", "4i", 0.4883, 0, 0.8745], ["Se", "4i", 0.304, 0, 0.8002], ["Se", "4i", 0.3097, 0, 0.1849], ["Se", "4i", 0.3309, 0, 0.0101], ["Se", "4i", 0.3904, 0, 0.5321], ["Se", "4i", 0.4098, 0, 0.7203], ["Se", "4i", 0.4694, 0, 0.321]], "relaxed_in": "r²SCAN", "starting_structure": "a calculated one from the Materials Project"}, "values": {"energy_to_exchange_two_nearby_atoms_eV": null}, "ground_state": {"method": "r²SCAN", "program": "dft", "energy_above_hull_meV_per_atom": 1, "magnetic_order": "antiferromagnetic"}, "notes_on_the_results": {"notes": ["Its energy isn't settled. Its run on the final, finer k-points didn't finish, which leaves only its energy on the relaxation's. A pair that lies 4.25 eV above the cheapest fails a check. It changes the moments of atoms over 5.0 Å away by up to 0.3 μB, so the supercell has left the crystal's magnetic state. In a supercell of 180 atoms that repeats every 13.7 Å, the calculation gave 2.04 eV for the exchange of Se3–Ti4 (2.58 Å). The cell's net moment changed by 3.06 μB. A lone swap's energy in this crystal may be very different, so nothing here counts as a value. A learned potential (PET-OMat) gave DFT its first guess. Se5–Ti9 (5.66 Å), Se2–Ti10 (2.64 Å) and Se2–Ti9 (2.51 Å) don't count, since on relaxing one of the two atoms goes back to its own site."]}, "run_times": {"this_property": ["Choice of a supercell, 2 runs: 2 s each on 16 vCPUs.", "The learned potential PET-OMat, relaxations of a supercell with an antisite pair, 2 runs (180 atoms): 99 s (4 defect positions) and 5.0 min (123 defect positions) on 16 vCPUs.", "r²SCAN relaxation in a fixed cell, 57 runs (180 atoms, 8 k-points, spin-polarised): from 6.8 min (6 steps) to 49 min (13 steps) on 32 vCPUs, summing to 19 h.", "r²SCAN relaxation in a fixed cell (180 atoms, 8 k-points, spin-polarised, 4 steps): 27 min on 16 vCPUs (Intel Xeon).", "r²SCAN single point, 104 runs (spin-polarised): from 2.9 min (90 atoms, 16 k-points) to 91 min (180 atoms, 8 k-points) on 16 vCPUs, summing to 34 h.", "r²SCAN single point (90 atoms, 120 k-points, spin-polarised): 22 min on 32 vCPUs (AMD EPYC).", "r²SCAN relaxation in a fixed cell, unfinished, 4 runs (180 atoms, 8 k-points, spin-polarised): 5.0 h each on 32 vCPUs, summing to 20 h.", "r²SCAN single point, out of memory, 2 runs (180 atoms, 60 k-points, spin-polarised): 30 to 38 s each on 16 vCPUs (Intel Xeon).", "Together these used 1816 vCPU-hours.", "Its runs, timed or not, include those on the perfect crystal."]}}